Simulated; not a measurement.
{"formula": "MgCd3S4", "space_group": "P-43m", "property": "point defect", "of": {"defect": "Li on Mg's site"}, "method": {"name": "HSE06 supercell at one k-point, with the atoms held where r²SCAN+rVV10 left them after a search in PBEsol, and corrected for its size", "program": "VASP 6.6.1, with our DFT code for the band gap and the permittivities, and pydefect 0.10.1 for the correction", "known_error": "Only two deep acceptors' levels were checked, which were 0.06 and 0.13 eV deeper than measured; it binds localised holes less deeply than our study in r²SCAN, by up to 2 eV in the widest gaps."}, "notes": ["Charges from +3 to −1 were calculated, in a supercell of 48 atoms whose images lie 10.0 Å apart. There, at one mean-value k-point, away from Γ, VASP relaxed 16 defect structures with PBEsol, and then, with r²SCAN+rVV10, the best at each charge that the defect held. A relaxation stops, often at its first step in the second functional, once it is predicted to gain under 4 meV more in the first or 8 meV in the second, and that gain is counted. One that runs out of steps may have up to 50 meV left. The size correction (after Kumagai and Oba) uses a static permittivity of 8.1.", "This Li has no valence electron left to give once the defect's charge is −1, so at +1 the further holes are on the host's atoms. Only the nearest neighbours are listed, so longer bonds may be left out.", "The remaining notes are on the crystal's structure and ground state.", "The gap in r²SCAN+rVV10 is typically 20 to 30% too narrow, by our tests."], "caution": "Some of these results are doubtful; see the notes after them.", "values": {"host_band_gap_eV": 2.7, "stable_charges": [1, -1], "transition_levels": [{"charges": "+1/-1", "above_valence_band_eV": 0.59, "below_conduction_band_eV": 2.1}]}, "structure": {"cell": {"a": 5.798}, "sites": [["Mg", "1a", 0, 0, 0], ["Cd", "3c", 0, 0.5, 0.5], ["S", "4e", 0.2435, 0.2435, 0.2435]], "relaxed_in": "r²SCAN+rVV10", "starting_structure": "a calculated one from the Alexandria database"}, "ground_state": {"method": "r²SCAN+rVV10", "program": "our DFT code", "energy_above_hull_meV_per_atom": 17, "magnetic_order": "none"}, "notes_on_the_results": {"notes": ["VASP then ran HSE06 on four of the defect's structures and on the perfect cell, with the atoms held. Those are the states that were stable in r²SCAN or might become so, and the hybrid hasn't tested any other charge. The valence-band top is the perfect cell's highest level, moved by r²SCAN's step from its k-point to the true top, and the gap of 2.7 eV is HSE06's by our DFT code.", "As the Fermi level rises through the gap, the defect's charge goes from +1 to −1. (+1/−1) lies 0.59 eV above the valence-band top and 2.10 eV below the conduction-band bottom. It takes more than one electron at once (negative U), and there the charge 0 lies 0.44 eV higher.", "Counting from the valence-band top, the study from r²SCAN+rVV10's energies, in the same gap, has (+1/0) at 0.33 eV; (0/−1) at 0.50 eV. That study's energy at a charge of 0 isn't plain r²SCAN's, whose self-interaction tends to spread a carrier. The trapped hole's energy is taken from its orbital, as calculated in the same structure without that carrier.", "At a charge of −1, it has 4 S at 2.40 to 2.43 Å, where Mg had 4 S at 2.45 Å. At a charge of +1, it has 4 S at 2.29 to 2.41 Å, where Mg had 4 S at 2.45 Å, and lies 0.5 Å off the site, and 2 S atoms have moved 1.0 Å off their sites, and two S have formed a bond of 2.11 Å.", "With self-interaction taken out, the study in r²SCAN traps a hole 0.50 eV from the valence-band top, at a charge of 0. Methods can differ by half an eV or more on such a carrier, even on one structure.", "HSE06 often makes so wide a gap too narrow, by a few tenths of an eV or, in the widest, by over 2 eV, so levels may lie further from one edge or both than is given, and one just inside the true gap may be missed."]}, "run_times": {"this_property": ["Our DFT code, r²SCAN single point, 2 runs (8 atoms): 6 s (54 k-points) and 8 s (256 k-points) on 4 vCPUs (AMD EPYC).", "Our DFT code, r²SCAN single point with band energies, 3 runs (8 atoms): from 7 s (54 k-points, bands at 2 k-points) to 9 s (54 k-points, bands at 19 k-points) on 4 vCPUs (AMD EPYC), summing to 24 s.", "Our DFT code, HSE06 single point (8 atoms, 54 k-points): 14 s on 16 vCPUs (AMD EPYC).", "Our DFT code, r²SCAN DFPT Γ-point phonons, permittivity and Born charges with their ground state (8 atoms, 5×5×5 k-mesh, further k-points of its own for the field's response): 25 s on 16 vCPUs (AMD EPYC).", "pydefect, finite-size charge corrections, 26 runs: 2 to 3 s each on 4 vCPUs (AMD EPYC), summing to 58 s.", "Its runs, timed or not, include those on the perfect crystal, and the semilocal search for the defect's structures."]}}